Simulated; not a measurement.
{"material": "amorphous Hf₉₃Al₇ oxide", "family": "amorphous high-κ oxides", "design": {"base": "Hf", "second": "Al", "second_percent": 7, "third": null, "third_percent": 0, "fourth": null, "fourth_percent": 0, "nitrogen": 0}, "nominal_atomic_percent": {"Al": 2.36, "Hf": 31.37, "O": 66.27}, "method": "The learned potential PET-MAD-S 1.6 cooled 6 melts of about 100 atoms (starting temperature 4300 to 4500 K) at 94 to 99 K/ps, with its pressure corrected to DFT's, to 45% of their starting temperature, and then to 300 K in a few ps. r²SCAN+rVV10 then relaxed each glass's atoms and volume at 0 K. Springs kept the hot anions from pairing. So fast a quench leaves more disorder than a real glass has, and the composition may really crystallise or unmix. VASP then calculated the cells in r²SCAN+rVV10 at one k-point, without spin. A cell counts as relaxed if no force is over 0.15 eV/Å. A learned potential proposes how the ions follow a strain or a field, and directions in which it slides are pinned. That can leave one cell's modulus a fifth too high. The moduli are Voigt's averages, an upper bound. Neighbours are counted within 1.32 times the cation's usual distance to its three nearest anions, and their means are over the cations. The mean bond length averages each kind of bond's median. The formation energy is from the elements' crystals and molecules, whose runs had their own cutoff and k-meshes, with no correction. The electrons' responses are plain r²SCAN's. The spectrum is of independent electrons on a finer mesh, with the empty bands raised by HSE06's shift. Tauc's line is fitted where α is 30,000 to 200,000 per cm, and no gap is given where it ends well below the cells' lowest transitions. The index is at 633 nm, from ε∞ in a finite field, with that spectrum's dispersion.", "check_against_measurements": {"summary": "Against measurements on dense films and bulk glasses of oxides and oxynitrides, this method's mean error, and its root-mean-square error in a change, were: density 1% low and 5% (45 cases); Young's modulus 18% low and 21% (29 cases); index 1% high and 3% (34 cases); dielectric constant κ 3% low and 37% (76 cases); Tauc gap 13% low and 23% (31 cases, and 1 with no value). Over amorphous materials of all sorts, they were 1% high and 2% for 50 bond lengths, and 1% high and 13% for 53 coordination numbers. No formation energy or thermal conductivity was compared.", "properties": {"density": {"bar": "met", "least_change_taken_as_resolved": "12%"}, "Young's modulus": {"bar": "missed, with an error in a change of 21% (23% among films), against a bar of 11% and 64% for predicting no change", "least_change_taken_as_resolved": "26%"}, "refractive index": {"bar": "missed, with an error in a change of 4.1% among films, against a bar of 3.5% and 19% for predicting no change", "least_change_taken_as_resolved": "7%"}, "dielectric constant κ": {"bar": "missed, with an error in a change of 37% (45% among films), against a bar of 15% and 90% for predicting no change", "least_change_taken_as_resolved": "57%"}, "Tauc gap": {"bar": "missed, with an error in a change of 23%, against a bar of 9% and 39% for predicting no change", "least_change_taken_as_resolved": "26%"}, "mean bond length": {"bar": "missed, with an error in a change of 2.7% among films, against a bar of 2% and 22% for predicting no change", "least_change_taken_as_resolved": "4%"}, "mean coordination number": {"bar": "missed, with an error in a change of 13% (15% among films), against a bar of 10% and 69% for predicting no change", "least_change_taken_as_resolved": "17%"}}}, "density_g_per_cm3": {"mean": 9.236, "standard_error": 0.105, "cells": 6}, "youngs_modulus_gpa": {"mean": 156.712, "standard_error": 7.632, "cells": 6}, "refractive_index": {"mean": 2.082, "standard_error": 0.013, "cells": 4}, "static_dielectric_constant": {"mean": 19.273, "standard_error": 0.698, "cells": 4}, "tauc_gap_ev": {"mean": 5.444, "standard_error": 0.06, "cells": 4}, "mean_coordination": {"mean": 6.396, "standard_error": 0.082, "cells": 6}, "mean_bond_length_angstrom": {"mean": 2.098, "standard_error": 0.003, "cells": 6}, "formation_energy_ev_per_atom": {"mean": -3.699, "standard_error": 0.002, "cells": 6}, "reuss_lower_bound_on_youngs_modulus_gpa": 141.054, "neighbours": {"Al": {"O": {"number": 4.857, "median_distance_angstrom": 1.83}}, "Hf": {"O": {"number": 6.511, "median_distance_angstrom": 2.113}}, "O": {"Al": {"number": 0.171, "median_distance_angstrom": 1.83}, "Hf": {"number": 3.083, "median_distance_angstrom": 2.113}}}, "spectrum": {"note": "Near and below the gap it includes the defect states that so fast a quench leaves.", "photon_energy_ev": [4.4, 4.9, 5.4, 5.9, 6.4, 6.9, 7.4, 7.9, 8.4], "epsilon_2": [0.0, 0.0, 0.022, 0.291, 1.044, 2.367, 3.785, 4.787, 5.304]}, "notes_on_the_results": {"remarks": ["HSE06's highest filled and lowest empty levels at Γ, which may be a defect's, lie 5.14, 5.31, 5.51, 5.37 eV apart in the cells. It puts the six levels on each side of the gap 1.12 eV further apart, on average, than r²SCAN does.", "Tauc's line is fitted to the cells' mean r²SCAN spectrum of independent electrons, raised by that much, where α is 30,000 to 200,000 cm⁻¹. α first reaches 10,000 cm⁻¹ at 5.60 eV and 100,000 cm⁻¹ at 6.30 eV.", "The cells' own indices are 2.067, 2.061, 2.083, 2.118, and those cells' mean density is 9.237 g/cm³."]}, "run_times": ["melt and quench on the learned potential PET-MAD-S 1.6 (with VASP's single points, to correct its pressure), 5 runs (98 to 101 atoms): 4,622 to 7,135 s each on 4 vCPUs (AMD EPYC, Intel Xeon).", "r²SCAN+rVV10 relaxation in VASP, 6 runs (98 to 101 atoms): 293 to 741 s each on 16 vCPUs (AMD EPYC, Intel Xeon).", "r²SCAN response to a field in VASP, 4 runs (98 to 101 atoms): 791 to 1,799 s each on 16 vCPUs (AMD EPYC, Intel Xeon).", "r²SCAN+rVV10 force constants in VASP, 4 runs (98 to 101 atoms): 534 to 742 s each on 16 vCPUs (AMD EPYC, Intel Xeon).", "r²SCAN+rVV10 elastic constants in VASP, 6 runs (98 to 101 atoms): 730 to 1,464 s each on 16 vCPUs (AMD EPYC, Intel Xeon).", "HSE06 levels in VASP, 4 runs (98 to 101 atoms): 159 to 302 s each on 16 vCPUs (AMD EPYC, Intel Xeon).", "r²SCAN optical spectrum in VASP, 4 runs (98 to 101 atoms): 527 to 1,118 s each on 16 vCPUs (AMD EPYC).", "melt and quench on the learned potential PET-MAD-S 1.6 (101 atoms): 3,960 s on 4 vCPUs (Intel Xeon)."]}